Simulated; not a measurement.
{"formula": "CaCu3Ga2", "space_group": "Cmcm", "property": "optical response and colour of a metal", "method": {"name": "r²SCAN", "program": "dft", "known_error": "In our tests on 21 metals, its reflectance near 633 nm missed the measured one by 4 percentage points in the median, but by 19 to 28 in copper, TiN and AuAl₂, and in an earlier test by 38 in VN."}, "notes": ["The spectrum is that of independent particles, without local fields or spin–orbit coupling. The free electrons' damping isn't calculated, but taken as 0.1 eV. The transitions between bands are smeared by 0.1 eV, and their lifetimes, which would smooth peaks and dips, are left out.", "A reflectance is a flat surface's at normal incidence, and the colour is that of its mirror reflection in daylight. They and ε are means over polarisations. The film is free-standing and has that mean ε, and the sunlight is AM1.5G. The sphere is far smaller than the wavelength, and a value for a range is a mean over photon energy.", "r²SCAN puts the filled d bands of Cu too high, so any transitions from them begin too low, in a true metal by some tenths of an eV.", "The lowest plasmon is taken as the first energy at which ε₁ rises through zero with an ε₂ under 2, or under 5 if that zero is sharp. The strongest peak of energy loss can lie far higher. Over 8 eV ε₁ often grazes zero, so the plasmon can be many eV wide, and another zero could have counted. Its energy hasn't been tested against measurement."], "caution": "The crystal's structure or ground state is in some doubt; see the notes after the results.", "values": {"unscreened_plasma_energy_of_free_electrons_eV": 4.28, "least_unscreened_plasma_energy_over_polarisations_eV": 4.08, "polarisation_of_plasmon_and_onset": "along c", "lowest_plasmon_eV": 12.65, "interband_onset_eV": null, "reflectance_percent": {"450 nm": 52, "550 nm": 62, "633 nm": 66, "650 nm": 66}, "permittivity_at_633_nm": {"ε1": -11, "ε2": 20}, "interband_ε2": {"0.5 eV": 72, "0.75 eV": 41, "1 eV": 37, "1.25 eV": 32, "1.5 eV": 29, "2 eV": 18, "3 eV": 11, "5 eV": 5.6}, "plasmonic_quality_−ε1/ε2_at_633_nm": 0.57, "colour_CIELAB": {"L*": 83, "a*": 1, "b*": 10, "C*": 10}, "sunlight_absorbed_by_an_opaque_piece_percent": 36, "daylight_through_a_10_nm_film_percent": 29, "width_of_hyperbolic_range_eV": 0.0, "absorption_of_a_small_sphere_in_water_um2_per_um3": {"400 to 700 nm": 20, "700 to 1350 nm": 4.7}, "mean_interband_ε2_from_800_to_2500_nm": 39}, "structure": {"cell": {"a": 9.641, "b": 8.124, "c": 5.101}, "sites": [["Ca", "4c", 0, 0.1861, 0.25], ["Cu", "4c", 0, 0.5656, 0.25], ["Cu", "8g", 0.1892, 0.7679, 0.25], ["Ga", "8e", 0.2816, 0, 0]], "relaxed_in": "r²SCAN", "starting_structure": "a calculated one from the Alexandria database"}, "ground_state": {"method": "r²SCAN", "program": "dft", "energy_above_hull_meV_per_atom": 45, "magnetic_order": "none"}, "notes_on_the_results": {"notes": ["The free electrons' plasma energy is 4.28 eV (4.1 along a, 4.1 along b and 4.6 along c). The plasmon is given for light polarised along c, where the crystal conducts best. With the transitions between bands, the lowest plasmon lies at 12.65 eV, where that polarisation's ε₁ rises through zero and ε₂, with the free electrons' part, is 0.69.", "For light polarised along c, the ε₂ of the transitions between bands is already over 1 at 0.3 eV, the lowest energy that is looked at, so no onset is given. A clear window, in which it stays under 1 just above the plasmon, is looked for only where the plasmon lies under 5 eV.", "At 633 nm, by axis, ε is −5.4 + 21i along a, −11 + 16i along b and −17 + 21i along c. Depending on the polarisation, it reflects 60% along a, 67% along b and 72% along c, a contrast of 12 points.", "The absorption of a small sphere of it in water has no strong, clear peak between 0.5 and 5 eV, but rises to 93 μm² per μm³ by 5 eV. The sphere's plasmon needs ε₁ near −3.5 and a small ε₂.", "The remaining notes are on the crystal's structure and ground state.", "Another structure of this formula, one from Alexandria in space group P6/mmm, lies 28 meV per atom below the crystal."]}, "run_times": {"this_property": ["r²SCAN single point with independent-particle optics (12 atoms, 288 k-points, 144-point k-mesh for the optics, 164 bands, k·p interpolation between the k-points): 2.9 min on 4 vCPUs (Intel Xeon)."]}}